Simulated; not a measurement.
{"formula": "SrSnS2", "space_group": "P2_1/c", "property": "electronic permittivity and Born charges", "method": {"name": "HSE06 perturbation theory, with the ions held, on the structure from r²SCAN+rVV10", "program": "dft", "known_error": "In our tests of HSE06 on 19 crystals without moments, the electronic permittivity was typically 2% from the measured one, and at worst 35% too low."}, "notes": ["The indices and the reflectance, at normal incidence, hold well below the gap and above the vibrations, and the polarisability is by Clausius and Mossotti's relation. A single permittivity is a mean over directions, and the single index and the reflectance follow from the mean electronic permittivity. The principal indices are listed lowest first, and the birefringence is their spread.", "Tensors have x along a and y in the plane of a and b, and a Born tensor is that of the atom at its site's listed position, with a row for each direction of the field. An element's sites are numbered in the structure's order.", "The structure's stability wasn't tested in HSE06.", "The values leave out spin–orbit coupling.", "The remaining notes are on the crystal's structure and ground state.", "The gap in r²SCAN+rVV10 is typically 20 to 30% too narrow, by our tests."], "caution": "Some of these results are doubtful; see the notes after them.", "structure": {"cell": {"a": 5.94, "b": 11.751, "c": 5.986, "beta": 95.4}, "sites": [["Sr", "4e", 0.0451, 0.1226, 0.2617], ["Sn", "4e", 0.4688, 0.6265, 0.7041], ["S", "4e", 0.097, 0.1236, 0.7663], ["S", "4e", 0.4479, 0.6543, 0.1357]], "relaxed_in": "r²SCAN+rVV10", "starting_structure": "a calculated one from the Open Quantum Materials Database"}, "values": {"electronic_permittivity": 7.27, "refractive_index": 2.7, "principal_refractive_indices": [2.662, 2.672, 2.756], "birefringence": 0.094, "reflectance_below_the_gap": 0.211, "electronic_polarisability_Å3_per_formula_unit": 16.8, "electronic_permittivity_tensor": [[7.3, 0, -0.22], [0, 7.09, 0], [-0.22, 0, 7.44]], "born_charges_e": [{"site": "Sr", "mean": 2.63, "tensor": [[2.77, 0.29, 0.11], [-0.05, 2.57, 0.1], [0.12, 0.18, 2.55]]}, {"site": "Sn", "mean": 2.94, "tensor": [[2.86, -0.17, -0.23], [-0.5, 2.81, 0.06], [-0.34, -0.42, 3.14]]}, {"site": "S1", "mean": -2.6, "tensor": [[-3.8, 0.02, -0.16], [-0.14, -2.01, 0.02], [-0.03, -0.05, -1.99]]}, {"site": "S2", "mean": -2.96, "tensor": [[-1.83, -0.07, 0.28], [0.2, -3.36, -0.51], [0.25, -0.7, -3.69]]}]}, "ground_state": {"method": "r²SCAN+rVV10", "program": "dft", "energy_above_hull_meV_per_atom": 0, "magnetic_order": "none"}, "notes_on_the_results": {"notes": ["Those differ slightly, which adds to the error of any difference between the runs, and can by itself fail a check.", "The field's first k-mesh was too coarse, so HSE06's response is from a finer one."]}, "run_times": {"this_property": ["HSE06 single point (16 atoms, 12 k-points): 24 s on 16 vCPUs (Intel Xeon).", "HSE06 DFPT permittivity and Born charges with their ground state (16 atoms, 12 k-points): 7.9 min on 32 vCPUs (Intel Xeon).", "r²SCAN DFPT permittivity and Born charges with their ground state (16 atoms, 12 k-points): 77 s on 16 vCPUs (Intel Xeon).", "r²SCAN DFPT permittivity and Born charges with their ground state (16 atoms, 48 k-points, 256-point k-mesh for the density and further k-points of its own for the field's response): 3.2 min on 16 vCPUs (AMD EPYC).", "HSE06 DFPT permittivity and Born charges with their ground state (16 atoms, 48 k-points, further k-points of its own for the field's response): 5.8 min on 32 vCPUs (Intel Xeon).", "Together these used 8.6 vCPU-hours."]}}